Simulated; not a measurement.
{"formula": "TaMo2Se4S2", "space_group": "R3m", "property": "relaxed structure and formation energy", "method": {"name": "r²SCAN+rVV10", "program": "dft", "known_error": "On layered crystals in our tests, it missed measured formation enthalpies by 0.08 eV per atom and volumes by 1.9% on average. Its competing phases and elements may have used any of our builds. Put on one zero, their energies agreed within 0.13 meV per atom in nine of ten, but about one magnetic run in fifty ended in another state."}, "notes": ["A learned potential took the relaxation's first steps, and DFT finished it. No distortion of lower symmetry was looked for, except any that an order of spins or orbitals brings, so the crystal may be unstable against one.", "The values with spin–orbit coupling rest on a further run, with no atom moved and the spins started along c. All the others leave it out.", "The hull is built from a list of measured and predicted phases of these elements, in the same method. Most of those were relaxed by a learned potential and then loosely by DFT, which in a few left the potential's cell as it was.", "In our tests the cohesive energies of 22 transition metals missed by 0.4 eV per atom on average, and a compound carries its elements' errors in proportion.", "The states at the Fermi level are averaged over about 0.1 eV.", "A label such as Mo1 counts that element's sites, in the structure's order.", "The formation energy is relative to bcc Ta, bcc Mo, trigonal Se and orthorhombic S₈.", "Our list of phases has no other structure of this formula, so none was compared."], "caution": "Some of these results are doubtful; see the notes after them.", "structure": {"cell": {"a": 3.314, "c": 57.361}, "sites": [["Ta", "3a", 0, 0, 0], ["Mo", "3a", 0, 0, 0.2238], ["Mo", "3a", 0, 0, 0.444], ["Se", "3a", 0, 0, 0.0818], ["Se", "3a", 0, 0, 0.1394], ["Se", "3a", 0, 0, 0.5283], ["Se", "3a", 0, 0, 0.5859], ["S", "3a", 0, 0, 0.3062], ["S", "3a", 0, 0, 0.3605]], "relaxed_in": "r²SCAN+rVV10", "before_relaxation": {"source": "a calculated one from the Alexandria database", "space_group": "P3m1", "cell": {"a": 3.332, "c": 21.384}, "sites": [["Ta", "1a", 0, 0, 0], ["Mo", "1a", 0, 0, 0.3461], ["Mo", "1b", "1/3", "2/3", 0.678], ["Se", "1a", 0, 0, 0.5999], ["Se", "1a", 0, 0, 0.7562], ["Se", "1b", "1/3", "2/3", 0.2679], ["Se", "1b", "1/3", "2/3", 0.4242], ["S", "1b", "1/3", "2/3", 0.0732], ["S", "1b", "1/3", "2/3", 0.9268]]}}, "values": {"formation_energy_eV_per_atom": -0.909, "energy_above_hull_meV_per_atom": 0, "cohesive_energy_eV_per_atom": 5.05, "band_gap_eV": 0.0, "states_at_fermi_level_per_eV_per_atom": 0.25, "unenhanced_sommerfeld_coefficient_mJ_per_K2_per_mol_of_atoms": 0.59, "density_g_per_cm3": 6.87, "volume_Å3_per_atom": 20.21, "magnetic_order": "ferromagnetic", "kind_of_order_is_decided_in_this_method": false, "net_moment_μB_per_formula_unit": 0.58, "formation_energy_with_spin_orbit_eV_per_atom": -0.906, "band_gap_with_spin_orbit_eV": 0.0, "states_at_fermi_level_with_spin_orbit_per_eV_per_atom": 0.25, "dimensions_of_bonding": 2, "is_polar": true, "nearest_neighbours_Å": {"Ta–S": 2.47, "Mo–Se": 2.53}, "neighbours": {"Ta": "6 S at 2.47 Å and 6 Ta at 3.31 Å [TaS₆ trigonal prism]", "Mo1 and Mo2": "6 Se at 2.53 Å and 6 Mo at 3.31 Å [MoSe₆ trigonal prism]", "Se1, Se2, Se3 and Se4": "3 Mo at 2.53 Å", "S1 and S2": "3 Ta at 2.47 Å"}, "lowest_mixture_of_other_formulas": [{"formula": "MoSe2", "space_group": "R3m", "share_of_atoms": 0.63, "formation_energy_eV_per_atom": -0.754, "structure_is_from": "the Materials Project"}, {"formula": "Ta4MoS10", "space_group": "Cm", "share_of_atoms": 0.182, "formation_energy_eV_per_atom": -1.167, "structure_is_from": "the Materials Project"}, {"formula": "Ta27S50", "space_group": "P1", "share_of_atoms": 0.156, "formation_energy_eV_per_atom": -1.245, "structure_is_from": "the Materials Project"}, {"formula": "TaSe3", "space_group": "P2_1/m", "share_of_atoms": 0.032, "formation_energy_eV_per_atom": -0.762, "structure_is_from": "the Materials Project"}], "energy_above_that_mixture_meV_per_atom": -3}, "notes_on_the_results": {"notes": ["The crystal's relaxation moved far from the starting structure.", "The crystal's relaxation began in space group P3m1 with 9 atoms in the primitive cell, and didn't keep that symmetry.", "Through its 6 S, Ta shares edges with 6 Ta. Through its 6 Se, each Mo shares edges with 6 Mo.", "The strongest bonds, judged by their lengths, form layers, and the shortest contact between those is Se–S at 3.62 Å.", "The magnetic order is undecided, since the lowest states are too close to rank with confidence. DFT often gives a metal weak moments that the real one lacks, so this one's may not be real.", "The starting structure's symmetry leaves electrons in a partly filled degenerate level, so strains that split it were tried too, and led to this state.", "Its electrons could fill whole bands, but these overlap the next by at least 1.21 eV."]}, "run_times": {"relaxation_and_ground_state": ["The learned potential PET-MAD, first guess at the structure, which DFT may not use (9 atoms): 12 s on 4 vCPUs (AMD EPYC).", "r²SCAN+rVV10 single point, 10 runs (9 atoms): from 12 s (225 k-points, light settings) to 32 s (216 k-points, spin-polarised, light settings) on 4 vCPUs (AMD EPYC), summing to 3.6 min.", "r²SCAN+rVV10 single point, 19 runs (spin-polarised): from 9 s (9 atoms, 144 k-points, light settings) to 80 s (18 atoms, 288 k-points) on 16 vCPUs (AMD EPYC), summing to 8.0 min.", "r²SCAN+rVV10 relaxation, 12 runs (spin-polarised): from 15 s (18 atoms, 121 k-points, 2 steps) to 91 s (9 atoms, 192 k-points, 11 steps) on 16 vCPUs (AMD EPYC), summing to 7.4 min.", "r²SCAN+rVV10 single point with band energies (9 atoms, 512 k-points, bands at 341 k-points, spin-polarised): 76 s on 16 vCPUs (AMD EPYC).", "r²SCAN+rVV10 single point with density of states (9 atoms, 144 k-points, 1,152-point k-mesh for the density of states, spin-polarised): 32 s on 16 vCPUs (AMD EPYC).", "r²SCAN+rVV10+SOC single point with density of states (9 atoms, 144 k-points, 1,152-point k-mesh for the density of states): 2.5 min on 16 vCPUs (AMD EPYC).", "Together these used 5.5 vCPU-hours."]}}